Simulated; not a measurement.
{"formula": "TaAu", "space_group": "P4/nmm", "property": "orbital make-up of the electronic states", "method": {"name": "r²SCAN, with Löwdin's projections of the states", "program": "our DFT code", "known_error": "In our tests on 61 crystals, our DFT code and VASP agreed within 0.05 eV on a centre and 1 point on a share nine times in ten, but another choice of orbitals often changes a share by 10 to 60% of itself, and typically moves a centre by 0.1 eV, or by 0.3 for an early metal's d and 0.7 for a metal's p."}, "notes": ["Our DFT code projects the states on free atoms' orbitals, made orthogonal by Löwdin's method, and our own script averages over energy, so counts and shares are approximate.", "A shell's centre is the mean energy of the middle 80% of its filled states, over all its element's atoms, and its marks are the means around their 10% and 90% points. Its count includes its share of the bonds, so a formally empty shell has one too.", "Energies are from the Fermi level, and states are counted down to −12 eV, or −17 for Ta 5d. A shell may have gaps between its marks, so its centre is a mean and needn't be a level. Weight in a distant band can pull a mark far out, and the centre too.", "Densities of states are of both spins, and are converged to about 5%, except beside narrow peaks and in dips. Those at the Fermi level are averaged over about 0.1 eV, so beside a steep edge they take in its tail.", "The rest of the states lies in shells that aren't named, such as most elements' outer s, or in no orbital, as between the atoms. Most metals' empty p shells aren't projected on, so their neighbours' counts and shares take in part of that weight.", "These states are calculated without spin–orbit coupling, which would split Au 5d and Ta 5d."], "structure": {"origin_choice": 2, "cell": {"a": 2.871, "c": 8.545}, "sites": [["Ta", "2c", 0.25, 0.25, 0.1299], ["Au", "2c", 0.25, 0.25, 0.63]], "relaxed_in": "r²SCAN", "starting_structure": "a calculated one from the Alexandria database"}, "values": {"filled_shells": {"Ta 5d": {"electrons_per_atom": 4.0, "centre_eV": -2.3, "lower_mark_eV": -5.6, "upper_mark_eV": -0.4}, "Au 5d": {"electrons_per_atom": 9.6, "centre_eV": -5.09, "lower_mark_eV": -6.8, "upper_mark_eV": -3.0}}, "states_at_the_fermi_level_per_eV_per_atom": 0.69, "mean_states_per_eV_per_atom_in_ranges_from_the_fermi_level": {"−1.5 to 0 eV": 0.65, "−0.3 to 0 eV": 0.8, "0 to 0.3 eV": 0.62, "0 to 1.5 eV": 0.5}, "shares_at_the_fermi_level_percent": {"Ta 5d": 68, "Au 5d": 8, "the rest": 24}, "states_at_the_fermi_level_per_eV_per_atom_of_its_element": {"Ta 5d": 0.94, "Au 5d": 0.11}}, "ground_state": {"method": "r²SCAN", "program": "our DFT code", "energy_above_hull_meV_per_atom": 36, "magnetic_order": "none"}, "notes_on_the_results": {"notes": ["Within 1.5 eV of the Fermi level the density of states, per eV and atom and averaged over about 0.1 eV, is highest (0.91) at the lower end of that range. Within 1.5 eV of the Fermi level it is lowest (0.37) at +0.75 eV."]}, "run_times": {"this_property": ["Our DFT code, r²SCAN single point with density of states (4 atoms, 576 k-points, 4,232-point k-mesh for the density of states): 18 s on 4 vCPUs (Intel Xeon)."]}}